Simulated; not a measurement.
{"material": "amorphous SiO₂/largely crystalline HfO₂ with an oxide layer of C, at 3.6×10¹⁴ cations/cm²", "family": "thinner and thicker dipole layers between amorphous silica and largely crystalline hafnia", "design": {"dopant": "C", "codopant": null, "share": 50, "cations": 4}, "added_cations_1e14_per_cm2": {"C": 3.63}, "method": "Learned potentials made this structure. NEP89 quenched the two films, and PET-MAD relaxed them, and then, with every mass set to 25 u, melted the middle of the stack at 5000 K, held it at 3200 K for 4.5 ps, cooled it to 1400 K in 9 ps and then to 100 K, and relaxed it. r²SCAN at 500 eV (PAW, Γ point, dipole correction) then relaxed it for up to 12 steps, towards 0.12 eV/Å. Atoms tagged 0 stayed where the potentials put them, and those tagged 2 moved as one body. The undoped stacks' and crystalline oxides' values were calculated beforehand in the DFT code, with the same PAW files. A threshold shift is the vacuum step of a blank, which is the same stack with a layer of HfO₂, less this stack's. In trials with C alone, at eight cations a cell, no chain of bonds joined the silica to the hafnia in 12 of 16 cells. The shift of such a cell is that of two separate faces with the oxide between them, and not of a bonded gate stack. About half of the carbon was free CO₂. The blank's layer has as many cations as this one. What HSE06 adds to the blank is taken from a blank with eight. No cell was tested for whether bonds still join the silica to the hafnia.", "check_against_measurements": "At this dose the method failed its check. With La, Al and Y, mean shifts from the blank were 0.165 V off, where predicting no shift gives 0.166, though the three came out in the measured order. From the stack with no layer, which wasn't the check's zero, they were 0.05 V off. The measured values were interpolated or scaled from other doses, and the other elements and quantities are unchecked at this one. No measured shift was compared for C.", "limits": "There is no silicon channel, gate metal or fixed charge, and the layer was put at the interface by hand. The potentials have no explicit long-range electrostatics. PET-MAD's energies favour large dipoles more than r²SCAN's do, so it probably exaggerates differences between layers. The slab's free faces can set its gap. The melt's height is fixed by an assumed volume for each oxide, which the added thickness mostly repeats.", "note": "This is one small glass. Its step scatters from glass to glass by 0.6 to 1.2 V, depending on the layer, so only the mean of many is a prediction. A state's shares are as the DFT code divides it among the atoms, and another division would give other shares.", "zero_of_the_shifts": "The blank only adds HfO₂ to HfO₂, which should shift nothing, yet its vacuum step lies 0.21 ± 0.05 V from that of the stack with no layer, for an unknown cause. So the zero of these shifts is unsure by about that much, and those from the blank were mostly more negative than the measured ones.", "r2SCAN": {"vacuum_step_hafnia_less_silica_eV": -0.839, "slab_gap_eV": 4.255, "highest_filled_state_shares": {"O": 0.96, "Si": 0.0, "Hf": 0.03, "C": 0.02}, "lowest_empty_state_shares": {"O": 0.41, "Si": 0.0, "Hf": 0.59, "C": 0.0}, "threshold_shift_V": 0.147, "largest_force_left_eV_per_angstrom": 1.385, "dopants": {"C": {"effective_coordination_number": 2.47, "oxygen_bond_angstrom": 1.225, "share_of_its_oxygens_on_Si": 0.1, "share_of_its_oxygens_on_Hf": 0.6}}, "Si_O_Si_bridges": 47, "oxygens_on_one_Si": 2, "O_O_bonds": 0}, "structure_from_the_learned_potentials": {"cell_angstrom": [10.5, 10.5, 28.0], "elements": "O Si O O Si O O O O O O O Si Si O O Si Si O O Si O O O O O O Si Si O Si Si O Si Si Si O Si O O O Si Si O O O O O Si Si O O Si Si O O O O O O Si O O O O Si O O O O Si O O O O Hf O O Hf O O O O O O O Hf O O O O O O Hf O O O O Hf O O O Hf Hf O O Hf Hf O O O O O O O O Hf O Hf O Hf Hf O Hf O Hf O Hf O Hf Hf O Hf O O Hf O Hf Hf O O Hf O Hf O O O O O C O C C C O O", "tags": "111010100010011100000100100111111011000101011111000100100001010010110010122222112211112221212122112212111122211111121222122221212111212122211211111111111111", "positions_angstrom": [[2.658, 5.787, 10.009], [2.234, 8.639, 11.92], [0.014, 2.452, 11.568], [10.174, 3.996, 5.024], [6.245, 1.932, 11.513], [6.128, 1.006, 5.502], [5.81, 1.921, 9.95], [4.032, 7.667, 8.126], [0.287, 7.834, 7.34], [8.171, 8.088, 7.69], [5.72, 0.462, 12.05], [9.475, 1.37, 5.416], [5.433, 10.312, 6.397], [3.297, 4.409, 9.35], [9.678, 8.874, 9.686], [9.331, 0.131, 11.651], [9.619, 8.668, 8.09], [2.504, 10.096, 6.658], [2.319, 4.42, 5.403], [2.261, 8.677, 5.856], [0.765, 8.012, 5.796], [6.729, 7.035, 9.649], [1.303, 0.606, 6.285], [10.314, 9.224, 5.185], [7.778, 8.57, 11.336], [5.412, 8.695, 6.079], [7.575, 3.194, 5.326], [2.466, 5.727, 11.647], [4.84, 9.685, 11.564], [4.798, 4.434, 10.003], [6.642, 7.383, 11.214], [9.242, 1.64, 12.235], [10.242, 4.159, 9.617], [4.936, 7.294, 6.822], [5.216, 4.7, 11.573], [0.782, 3.612, 10.736], [6.409, 2.52, 7.629], [6.594, 1.3, 8.69], [6.242, 6.45, 7.269], [2.216, 3.28, 9.947], [8.523, 5.543, 8.248], [8.577, 9.774, 10.521], [10.264, 0.127, 6.069], [7.789, 0.385, 9.559], [1.174, 4.754, 11.856], [3.412, 9.666, 12.329], [6.392, 5.839, 11.796], [5.394, 8.184, 11.867], [9.132, 2.937, 5.733], [0.816, 5.0, 5.657], [6.099, 10.469, 7.879], [2.296, 8.45, 10.307], [6.217, 2.586, 6.003], [9.75, 4.507, 8.122], [2.222, 7.11, 12.433], [9.269, 3.171, 7.337], [0.504, 5.069, 7.255], [4.152, 6.164, 5.945], [0.719, 6.55, 5.092], [4.564, 9.638, 9.951], [3.755, 4.588, 6.176], [3.836, 5.158, 12.302], [2.544, 9.824, 8.25], [3.454, 4.271, 7.739], [0.888, 5.99, 17.221], [7.463, 6.754, 8.261], [5.568, 3.24, 12.197], [7.819, 2.218, 11.708], [3.888, 0.28, 6.256], [4.923, 3.544, 5.677], [3.4, 8.814, 9.152], [9.679, 10.195, 7.532], [9.051, 0.712, 19.384], [2.714, 2.456, 20.956], [10.488, 2.448, 21.15], [4.118, 7.697, 21.446], [2.746, 0.699, 22.907], [7.998, 0.7, 22.907], [9.168, 0.726, 15.594], [10.347, 4.55, 14.992], [10.482, 5.944, 21.155], [7.992, 4.199, 22.921], [3.48, 4.233, 15.16], [9.333, 4.161, 19.231], [6.278, 6.704, 18.09], [8.994, 2.65, 16.956], [9.365, 4.195, 21.446], [2.742, 4.196, 22.916], [0.308, 0.693, 22.965], [8.901, 7.766, 19.242], [2.706, 5.942, 20.958], [1.126, 7.518, 19.2], [7.956, 5.942, 20.96], [7.658, 5.693, 18.865], [7.965, 2.458, 20.96], [10.489, 9.443, 21.147], [4.216, 0.919, 19.376], [10.424, 6.763, 14.313], [1.456, 2.447, 22.538], [7.995, 7.695, 22.911], [8.924, 5.915, 17.28], [5.554, 7.702, 22.976], [2.49, 5.812, 18.666], [2.296, 9.136, 18.938], [1.407, 3.8, 18.297], [6.755, 3.954, 18.757], [4.118, 4.199, 21.445], [6.707, 2.45, 22.543], [5.235, 9.447, 21.154], [9.015, 9.401, 17.111], [7.422, 10.1, 14.996], [5.39, 0.247, 15.568], [1.14, 9.031, 17.149], [1.698, 0.614, 18.602], [3.721, 4.211, 19.3], [0.304, 7.696, 22.97], [2.776, 2.416, 18.832], [5.558, 0.699, 22.968], [9.37, 7.693, 21.443], [5.551, 4.199, 22.974], [4.89, 7.752, 17.308], [4.124, 0.7, 21.442], [2.743, 7.695, 22.913], [6.702, 5.948, 22.546], [5.239, 2.451, 21.153], [8.036, 2.463, 18.77], [5.232, 5.95, 21.159], [2.006, 0.289, 16.483], [2.713, 9.446, 20.957], [10.206, 4.284, 17.378], [10.244, 7.651, 17.663], [5.995, 9.3, 18.308], [1.455, 9.443, 22.538], [3.618, 9.51, 17.328], [7.965, 9.446, 20.958], [5.078, 0.515, 17.616], [0.301, 4.194, 22.972], [9.375, 0.695, 21.44], [6.705, 9.447, 22.54], [0.476, 1.329, 16.037], [5.885, 8.572, 15.58], [1.451, 5.943, 22.542], [3.522, 6.342, 17.123], [7.93, 9.637, 18.753], [1.894, 9.932, 14.541], [3.457, 1.73, 16.995], [5.243, 5.741, 15.1], [9.21, 1.676, 13.848], [0.883, 9.24, 12.664], [6.248, 9.79, 15.362], [7.004, 1.022, 17.855], [0.816, 9.655, 13.928], [10.4, 5.665, 14.634], [4.35, 4.995, 15.144], [3.782, 7.693, 19.27], [10.17, 9.73, 14.435]]}, "structure_after_r2SCAN": {"cell_angstrom": [10.5, 10.5, 28.0], "elements": "O Si O O Si O O O O O O O Si Si O O Si Si O O Si O O O O O O Si Si O Si Si O Si Si Si O Si O O O Si Si O O O O O Si Si O O Si Si O O O O O O Si O O O O Si O O O O Si O O O O Hf O O Hf O O O O O O O Hf O O O O O O Hf O O O O Hf O O O Hf Hf O O Hf Hf O O O O O O O O Hf O Hf O Hf Hf O Hf O Hf O Hf O Hf Hf O Hf O O Hf O Hf Hf O O Hf O Hf O O O O O C O C C C O O", "tags": "111010100010011100000100100111111011000101011111000100100001010010110010122222112211112221212122112212111122211111121222122221212111212122211211111111111111", "positions_angstrom": [[2.692, 5.778, 10.008], [2.253, 8.615, 11.862], [0.039, 2.438, 11.525], [10.174, 3.996, 5.024], [6.265, 1.924, 11.499], [6.128, 1.006, 5.502], [5.806, 1.919, 9.941], [4.032, 7.667, 8.126], [0.287, 7.834, 7.34], [8.171, 8.088, 7.69], [5.747, 0.449, 12.018], [9.475, 1.37, 5.416], [5.433, 10.312, 6.397], [3.324, 4.402, 9.351], [9.682, 8.869, 9.682], [9.334, 0.142, 11.626], [9.619, 8.668, 8.09], [2.504, 10.096, 6.658], [2.319, 4.42, 5.403], [2.261, 8.677, 5.856], [0.765, 8.012, 5.796], [6.732, 7.025, 9.649], [1.303, 0.606, 6.285], [10.314, 9.224, 5.185], [7.785, 8.565, 11.327], [5.412, 8.695, 6.079], [7.575, 3.194, 5.326], [2.493, 5.716, 11.643], [4.856, 9.68, 11.53], [4.83, 4.435, 9.997], [6.654, 7.378, 11.213], [9.258, 1.651, 12.201], [10.263, 4.173, 9.61], [4.936, 7.294, 6.822], [5.246, 4.692, 11.571], [0.808, 3.605, 10.717], [6.409, 2.52, 7.629], [6.594, 1.3, 8.69], [6.242, 6.45, 7.269], [2.242, 3.273, 9.938], [8.523, 5.543, 8.248], [8.581, 9.772, 10.514], [10.264, 0.127, 6.069], [7.791, 0.384, 9.547], [1.197, 4.746, 11.838], [3.418, 9.661, 12.26], [6.422, 5.833, 11.8], [5.398, 8.177, 11.842], [9.132, 2.937, 5.733], [0.816, 5.0, 5.657], [6.099, 10.469, 7.879], [2.319, 8.399, 10.261], [6.217, 2.586, 6.003], [9.75, 4.507, 8.122], [2.27, 7.103, 12.426], [9.269, 3.171, 7.337], [0.504, 5.069, 7.255], [4.152, 6.164, 5.945], [0.719, 6.55, 5.092], [4.586, 9.634, 9.92], [3.755, 4.588, 6.176], [3.859, 5.134, 12.292], [2.544, 9.824, 8.25], [3.454, 4.271, 7.739], [1.181, 6.004, 16.873], [7.463, 6.754, 8.261], [5.585, 3.227, 12.185], [7.837, 2.233, 11.656], [3.888, 0.28, 6.256], [4.923, 3.544, 5.677], [3.414, 8.814, 9.134], [9.679, 10.195, 7.532], [9.212, 0.708, 19.06], [2.978, 2.459, 20.646], [10.752, 2.451, 20.841], [4.382, 7.701, 21.136], [3.01, 0.702, 22.597], [8.261, 0.703, 22.597], [9.184, 0.752, 15.555], [10.465, 4.453, 14.698], [10.746, 5.948, 20.845], [8.256, 4.202, 22.612], [3.054, 4.044, 14.96], [9.576, 4.151, 18.921], [6.629, 6.877, 17.872], [9.228, 2.736, 16.675], [9.628, 4.198, 21.136], [3.006, 4.2, 22.607], [0.571, 0.696, 22.656], [9.195, 7.759, 18.959], [2.969, 5.945, 20.649], [1.407, 7.506, 18.887], [8.219, 5.946, 20.651], [7.923, 5.699, 18.565], [8.228, 2.462, 20.651], [10.752, 9.446, 20.837], [4.568, 0.998, 19.035], [10.022, 6.545, 13.769], [1.719, 2.45, 22.228], [8.258, 7.699, 22.602], [9.196, 5.918, 16.989], [5.817, 7.706, 22.666], [2.764, 5.799, 18.348], [2.555, 9.151, 18.641], [1.672, 3.83, 18.035], [6.986, 3.982, 18.436], [4.382, 4.202, 21.136], [6.97, 2.454, 22.233], [5.498, 9.45, 20.844], [9.253, 9.354, 16.843], [7.591, 9.953, 14.719], [5.548, 0.157, 15.201], [1.397, 9.05, 16.877], [1.98, 0.63, 18.36], [4.0, 4.215, 18.997], [0.567, 7.699, 22.661], [3.051, 2.431, 18.53], [5.822, 0.702, 22.659], [9.634, 7.697, 21.133], [5.814, 4.202, 22.665], [5.126, 7.781, 17.08], [4.387, 0.704, 21.132], [3.006, 7.699, 22.604], [6.966, 5.951, 22.236], [5.503, 2.454, 20.843], [8.257, 2.484, 18.435], [5.495, 5.954, 20.85], [2.187, 0.322, 16.209], [2.976, 9.449, 20.648], [10.488, 4.309, 17.066], [10.528, 7.641, 17.364], [6.244, 9.413, 18.002], [1.718, 9.446, 22.228], [3.871, 9.548, 17.05], [8.228, 9.449, 20.649], [5.347, 0.573, 17.231], [0.564, 4.198, 22.662], [9.638, 0.698, 21.131], [6.968, 9.451, 22.23], [0.564, 1.241, 15.924], [5.999, 8.475, 15.278], [1.714, 5.946, 22.232], [3.874, 6.287, 16.834], [8.175, 9.57, 18.475], [1.912, 9.998, 14.308], [3.68, 1.761, 16.668], [5.281, 4.773, 14.85], [9.228, 1.715, 13.802], [0.868, 9.214, 12.503], [6.406, 9.687, 15.043], [7.362, 1.06, 17.244], [0.807, 9.681, 13.754], [10.251, 5.505, 14.213], [4.167, 4.421, 14.916], [4.047, 7.709, 18.969], [10.186, 9.754, 14.276]]}, "run_times": ["melt and quench of 2 cells with the learned potential PET-MAD, 64 runs (156 atoms): 2,138 to 4,787 s each on 4 vCPUs (AMD EPYC, Intel Xeon).", "r²SCAN relaxation, 121 runs (156 atoms): 128 to 679 s each on 16 vCPUs (AMD EPYC, Intel Xeon).", "HSE06 single point, 3 runs (156 atoms): 426 to 552 s each on 16 vCPUs (AMD EPYC)."]}